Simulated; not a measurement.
{"formula": "Gd2OSe2", "space_group": "Pnma", "property": "band gap and magnetic moments under pressure", "method": {"name": "r²SCAN, from cells of slightly less and more volume with the shape and atoms relaxed, at 0 K", "program": "dft", "known_error": "In our tests of r²SCAN on nine mostly stiff crystals without moments, the gap's dE/d ln V was on average 1.0 eV from the measured one and its dE/dP 7 meV per GPa, though a soft crystal's error per GPa can be many times that, and those tests say nothing of a magnet's slopes."}, "notes": ["The remaining notes are on the crystal's structure and ground state.", "The gap in r²SCAN is typically 20 to 30% too narrow, by our tests.", "r²SCAN can choose the wrong magnetic order, or give one to a crystal that really has none."], "structure": {"cell": {"a": 16.209, "b": 3.962, "c": 7.074}, "sites": [["Gd", "4c", 0.0387, 0.25, 0.198], ["Gd", "4c", 0.1609, 0.25, 0.7593], ["O", "4c", 0.0304, 0.25, 0.8726], ["Se", "4c", 0.3196, 0.25, 0.5513], ["Se", "4c", 0.4012, 0.25, 0.0116]], "relaxed_in": "r²SCAN", "starting_structure": "a measured one from the Crystallography Open Database"}, "values": {"gap_slope_with_pressure_meV_per_GPa": -38.2, "gap_slope_with_log_volume_eV": 2.66, "least_direct_gap_slope_with_log_volume_eV": 2.66, "log_moment_slope_with_log_volume": 0.01, "hydrostatic_bulk_modulus_GPa": 69.7}, "ground_state": {"method": "r²SCAN", "program": "dft", "energy_above_hull_meV_per_atom": 0, "band_gap_eV": 1.98, "magnetic_order": "antiferromagnetic"}, "notes_on_the_results": {"notes": ["With 2% less and more volume (steps of 0.02 in ln V), and the shape and atoms relaxed, in the same magnetic order, the pressure changes by +1.47 and −1.32 GPa, which is a bulk modulus of 69.7 GPa. Each 1% of volume changes a by 0.46%, b by 0.29% and c by 0.26%.", "The r²SCAN gap changes by −54 meV when squeezed and by +53 meV when stretched, so dE/d ln V is 2.66 eV and dE/dP is −38.2 meV per GPa.", "The gap stays direct, so the least direct gap has nearly the same slope.", "The integral of the spin density's size, which is 2.84 μB per atom, changes by −0.03% when squeezed and by +0.02% when stretched, so d ln m/d ln V is 0.01.", "The remaining notes are on the crystal's structure and ground state.", "An estimate puts this formula's other structure higher. It rests on a stored DFT result in the DFT code's r²SCAN+rVV10, shifted by a fit to the scale of the DFT code's r²SCAN. Only the shift depends on a structure that a learned potential relaxed."]}, "run_times": {"this_property": ["r²SCAN relaxation in a fixed cell, 6 runs (20 atoms, 100 k-points, spin-polarised): from 65 s (2 steps) to 4.0 min (5 steps) on 16 vCPUs (Intel Xeon), summing to 16 min.", "r²SCAN single point with band energies, 3 runs (20 atoms, 100 k-points, bands at 34 k-points, spin-polarised): 40 to 96 s each on 16 vCPUs, summing to 3.8 min.", "Together these used 5.2 vCPU-hours."]}}